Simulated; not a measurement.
{"formula": "CeMnGe", "space_group": "P4/nmm", "property": "Bader charges", "method": {"name": "r²SCAN, with Bader's analysis of the density", "program": "our DFT code", "known_error": "In our tests on over 100 crystals, our DFT code's and VASP's mean charges of an element differed by 0.01 e in the median, and by about 0.3 e at most, in perchlorates, where our DFT code's match a calculation with all the electrons."}, "notes": ["A Bader charge is not an oxidation state: in a salt it's usually smaller, and in an alloy it also counts how the atoms share the space.", "Our own script averages the atoms' charges, and gives any maximum of the density on a bond between two like atoms of a non-metal or metalloid to those atoms.", "Electrons between the atoms, as in an electride, count as an atom's unless the density has a maximum there.", "The remaining notes are on the crystal's structure and ground state.", "r²SCAN leaves the 4f electron of trivalent Ce at the Fermi level, which can make an insulator a metal. A partly filled 4f shell has several states in r²SCAN, and a calculation can end in one that is up to 0.1 eV per atom above the lowest.", "r²SCAN can give a metal moments that are too large, or that the real one lacks, and can choose the wrong order.", "r²SCAN's large moments on Mn made several metals' volumes over 5% too large in our tests."], "caution": "The crystal's structure or ground state is in some doubt; see the notes after the results.", "values": {"mean_charges_e": {"Ce": 1.15, "Mn": 0.38, "Ge": -1.54}, "mean_basin_volumes_Å3": {"Ce": 24.8, "Mn": 14.6, "Ge": 26.2}}, "structure": {"origin_choice": 2, "cell": {"a": 4.205, "c": 7.432}, "sites": [["Ce", "2c", 0.25, 0.25, 0.3401], ["Mn", "2a", 0.75, 0.25, 0], ["Ge", "2c", 0.25, 0.25, 0.7895]], "relaxed_in": "r²SCAN", "starting_structure": "a calculated one from the Materials Project"}, "ground_state": {"method": "r²SCAN", "program": "our DFT code", "energy_above_hull_meV_per_atom": 0, "magnetic_order": "antiferromagnetic"}, "notes_on_the_results": {"notes": ["The remaining notes are on the crystal's structure and ground state.", "In its magnetic order, a distortion strains the crystal by up to 0.7% and shifts atoms by up to 0.03 Å, which is averaged out in the structure that is given."]}, "run_times": {"this_property": ["Our DFT code, r²SCAN single point with Bader charges (12 atoms, 324 k-points, spin-polarised): 61 s on 16 vCPUs (AMD EPYC)."]}}